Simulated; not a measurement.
{"formula": "NiSnP", "space_group": "P2_1/c", "property": "relaxed structure and formation energy", "method": {"name": "r²SCAN", "program": "dft", "known_error": "On compounds other than oxides and halides in our tests, it missed measured formation enthalpies by 0.06 eV per atom and volumes by 1.6% on average. Its competing phases and elements may have used any of our builds. Put on one zero, their energies agreed within 0.13 meV per atom in nine of ten, but about one magnetic run in fifty ended in another state."}, "notes": ["A learned potential took the relaxation's first steps, and DFT finished it. No distortion of lower symmetry was looked for, except any that an order of spins or orbitals brings, so the crystal may be unstable against one.", "The values with spin–orbit coupling rest on a further run, with no atom moved. All the others leave it out.", "The hull is built from a list of measured and predicted phases of these elements, in the same method. Most of those were relaxed by a learned potential and then loosely by DFT, which in a few left the potential's cell as it was.", "In our tests the cohesive energies of 22 transition metals missed by 0.4 eV per atom on average, and a compound carries its elements' errors in proportion.", "The states at the Fermi level are averaged over about 0.1 eV.", "Our list of phases has no other structure of this formula, so none was compared.", "r²SCAN puts grey tin, the reference for Sn, about 0.1 eV per atom too far below white tin, the metal (against the real difference in Mehl et al., arXiv:2010.07168). So a metal's formation energy can be about 0.1 eV too high for each Sn atom, as our fit to measured intermetallics also finds, with a wide scatter. That changes its energy above the hull only where elemental Sn is a competing phase."], "structure": {"cell": {"a": 6.101, "b": 6.036, "c": 6.117, "beta": 116.81}, "sites": [["Ni", "4e", 0.1961, 0.0237, 0.2033], ["Sn", "4e", 0.342, 0.6311, 0.1442], ["P", "4e", 0.1499, 0.1394, 0.8377]], "relaxed_in": "r²SCAN", "before_relaxation": {"source": "a calculated one from the Alexandria database", "space_group": "P2_1/c", "cell": {"a": 6.157, "b": 6.085, "c": 6.172, "beta": 117.01}, "sites": [["Ni", "4e", 0.1944, 0.0241, 0.2043], ["Sn", "4e", 0.342, 0.6307, 0.1476], ["P", "4e", 0.1512, 0.1419, 0.8409]]}}, "values": {"formation_energy_eV_per_atom": -0.291, "energy_above_hull_meV_per_atom": 33, "cohesive_energy_eV_per_atom": 4.06, "band_gap_eV": 0.0, "states_at_fermi_level_per_eV_per_atom": 0.15, "unenhanced_sommerfeld_coefficient_mJ_per_K2_per_mol_of_atoms": 0.34, "density_g_per_cm3": 6.88, "volume_Å3_per_atom": 16.75, "magnetic_order": "none", "formation_energy_with_spin_orbit_eV_per_atom": -0.289, "band_gap_with_spin_orbit_eV": 0.0, "states_at_fermi_level_with_spin_orbit_per_eV_per_atom": 0.15, "dimensions_of_bonding": 3, "is_polar": false, "nearest_neighbours_Å": {"Ni–P": 2.24, "Sn–P": 2.59}, "neighbours": {"Ni": "3 P (2 at 2.24 and 1 at 2.26 Å), 1 Ni at 2.57 Å and 3 Sn (1 at 2.60, 1 at 2.61 and 1 at 2.62 Å)", "Sn": "6 P (1 at 2.59 and 5 at 3.12 to 3.42 Å) and 3 Ni (1 at 2.60, 1 at 2.61 and 1 at 2.62 Å) [1 more P at 3.51 Å]", "P": "3 Ni (2 at 2.24 and 1 at 2.26 Å) and 6 Sn (1 at 2.59 and 5 at 3.12 to 3.42 Å)"}, "shortest_distances_of_other_pairs_Å": {"Sn–Sn": 3.38}, "lowest_mixture_of_other_formulas": [{"formula": "Ni5P4", "space_group": "P6_3mc", "share_of_atoms": 0.5, "formation_energy_eV_per_atom": -0.504, "structure_is_from": "the Materials Project"}, {"formula": "Sn", "share_of_atoms": 0.333}, {"formula": "NiP2", "space_group": "Pnnm", "share_of_atoms": 0.167, "formation_energy_eV_per_atom": -0.436, "structure_is_by_analogy": true}], "energy_above_that_mixture_meV_per_atom": 33}, "notes_on_the_results": {"notes": ["Through its 3 P, Ni shares edges with 1 Ni and 5 Sn, and corners with 4 Ni (Ni–P–Ni 128 to 132°) and 8 Sn. Through its 6 P, Sn shares a face with 1 Sn, edges with 5 Ni and 8 Sn, and corners with 8 Ni and 10 Sn (Sn–P–Sn 119 to 177°).", "The formation energy is relative to ferromagnetic fcc Ni, grey Sn and black P (measured enthalpies usually start from red P or else from white P, which lies higher).", "The NiP₂ in the mixture lies 20 meV per atom below a measured form, which is in space group C2/c (COD 1526196).", "The relaxed crystal is itself among the listed phases, one from Alexandria.", "No lower state came from starting with parallel spins.", "It has no gap, as the valence and conduction bands overlap, by at least 0.63 eV.", "With spin–orbit coupling it has no gap, as the valence and conduction bands overlap by at least 0.61 eV. Without it there is none, as they overlap by at least 0.63 eV. The two overlaps come from different k-points, so a change in them needn't all be the coupling's."]}, "run_times": {"relaxation_and_ground_state": ["The learned potential PET-OMat, first guess at the structure, which DFT may not use (12 atoms): 14 s on 4 vCPUs (AMD EPYC).", "r²SCAN single point, 2 runs (12 atoms): 16 s (48 k-points, spin-polarised) and 16 s (180 k-points, light settings) on 4 vCPUs (AMD EPYC).", "r²SCAN single point, 3 runs (12 atoms): from 11 s (180 k-points, spin-polarised, light settings) to 12 s (448 k-points) on 16 vCPUs (AMD EPYC), summing to 34 s.", "r²SCAN relaxation (12 atoms, 180 k-points, 6 steps): 16 s on 16 vCPUs (AMD EPYC).", "r²SCAN single point with band energies, 3 runs (12 atoms, 252 k-points): from 10 s (bands at 37 k-points) to 18 s (bands at 334 k-points) on 16 vCPUs (AMD EPYC), summing to 38 s.", "r²SCAN single point with density of states (12 atoms, 90 k-points, 720-point k-mesh for the density of states): 14 s on 16 vCPUs (AMD EPYC).", "r²SCAN+SOC single point with density of states (12 atoms, 90 k-points, 720-point k-mesh for the density of states): 35 s on 16 vCPUs (AMD EPYC).", "r²SCAN+SOC single point with band energies (12 atoms, 90 k-points, bands at 16 k-points): 17 s on 16 vCPUs (AMD EPYC).", "Together these used 44 vCPU-minutes."]}}